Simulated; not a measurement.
{"formula": "ScAuGe", "space_group": "P-6m2", "property": "electric field gradients and quadrupole couplings", "method": {"name": "r²SCAN", "program": "dft", "known_error": "These runs use's own PAW data, which differ from the ground state's."}, "notes": ["The gradients are for atoms at rest. Vzz is the tensor's principal value of largest size. A coupling is the size of eQVzz/h, for the isotope's tabulated quadrupole moment Q (Stone, IAEA, INDC(NDS)-0833, 2021). A site's number counts its element's sites in the structure's order.", "Spin–orbit coupling is left out, which can move the gradients at and beside Au. In our tests it moved some heavy elements' by next to nothing, and Bi's in Bi₂Se₃ by over half."], "caution": "Some of these results are doubtful; see the notes after them.", "values": {"sites": {"Sc1": {"Vzz_1e21_V_per_m2": 1.27, "asymmetry": 0.0, "isotope": "45Sc", "quadrupole_coupling_size_MHz": 6.76, "highest_NQR_line_MHz": 1.45}, "Sc2": {"Vzz_1e21_V_per_m2": -0.7, "asymmetry": 0.0, "isotope": "45Sc", "quadrupole_coupling_size_MHz": 3.72, "highest_NQR_line_MHz": 0.797}, "Au": {"Vzz_1e21_V_per_m2": 0.42, "asymmetry": 0.0, "Vzz_axis": "along c (towards a neighbouring Au)", "isotope": "197Au", "quadrupole_coupling_size_MHz": 5.61, "highest_NQR_line_MHz": 2.81}, "Ge": {"Vzz_1e21_V_per_m2": 10.5, "asymmetry": 0.0, "isotope": "73Ge", "quadrupole_coupling_size_MHz": 49.9, "highest_NQR_line_MHz": 8.31}}}, "structure": {"cell": {"a": 4.3, "c": 6.974}, "sites": [["Sc", "1a", 0, 0, 0], ["Sc", "1b", 0, 0, 0.5], ["Au", "2h", "1/3", "2/3", 0.2056], ["Ge", "2i", "2/3", "1/3", 0.2978]], "relaxed_in": "r²SCAN", "starting_structure": "a calculated one from the Alexandria database"}, "ground_state": {"method": "r²SCAN", "program": "dft", "energy_above_hull_meV_per_atom": 17, "magnetic_order": "none"}, "notes_on_the_results": {"notes": ["By Löwdin's projections in the DFT code, Au's d orbitals hold 9.55 electrons, and dxy + dx²−y² − (dxz + dyz)/2 − dz² is −0.07, with z along the axis of Vzz. These counts move charge from anions to cations, so they compare only between sites with like neighbours, and to about 0.03 electron. A positive imbalance makes Vzz more positive, but uneven p orbitals, which aren't counted, often outweigh it.", "The gradient at Au is less sure than the known error says. Those of linear gold(I) were 11 to 38% too small, and those of square-planar gold(III) up to 1.9 mm/s off, most of all where the measured one is near zero.", "At Sc1, Sc2 and Ge, a coarser mesh of k-points may change the gradient by up to a quarter, or by 0.04 × 10²¹ V/m² where it is small.", "The remaining notes are on the crystal's structure and ground state.", "The crystal lies 17 meV per atom above another structure of this formula, a measured one (COD 1510169) in space group P6_3mc.", "Spin–orbit coupling takes the ground state's density of states at the Fermi level from 0.13 to 0.16 per eV per atom."]}, "run_times": {"this_property": ["r²SCAN single point with electric field gradients (6 atoms, 4,332 k-points): 1.7 min on 4 vCPUs (Intel Xeon).", "r²SCAN single point with electric field gradients on a coarser k-mesh as a check (6 atoms, 2,025 k-points): 20 s on 4 vCPUs (Intel Xeon).", "r²SCAN single point (6 atoms, 1,008 k-points): 29 s on 4 vCPUs (Intel Xeon).", "Together these used 10 vCPU-minutes."]}}